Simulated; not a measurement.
{"formula": "GaP", "crystal": "GaP", "space_group": "F-43m", "property": "how much a point defect lowers the lattice thermal conductivity", "of": {"defect": "Ti on Ga's site", "site": "4a (0, 0, 0)", "charge": 1, "unpaired_electrons": 0, "guest's_distance_from_that_site_in_r²SCAN_Å": 0.0, "masses_amu": {"Ti": 47.9, "Ga": 69.7}, "1e20_per_cm3_as_percent_of_the_atoms": 0.2}, "series": ["Defects on Ga's site in GaP, at a charge of +1, as scatterers of heat", "Ti on Ga's site in GaP, at each charge, as a scatterer of heat", "Ti on Ga's site in different crystals, at a charge of +1, as a scatterer of heat"], "method": {"programs": "VASP 6.6.1 for the forces, phono3py 4.13 for three-phonon scattering and the Boltzmann equation, FourPhonon 1.3 for four-phonon scattering, and our own scripts for the sum over the three lowest branches, isotope scattering (by Tamura's formula), relaxations, force constants and T-matrix", "steps": ["The defect's spin and starting structure were taken from a separate search of ours in VASP, among several structures. By that search's energies in r²SCAN, set against HSE06's band edges, this is its stable charge for Fermi levels from 0 to 0.83 eV above the valence-band top, in a gap of 2.26 eV.", "It was relaxed in r²SCAN in supercells of 64 and 216 sites, and from r²SCAN's structure in HSE06 and in PBEsol in 64, each at that method's own lattice constants, in a uniform background charge. Since one k-point can distort a defect in the small supercell, r²SCAN relaxed it there with 4 symmetric ones, and the force that one alone then leaves was taken out of the other two methods' relaxations. Its distances and stretching constants are given for the large supercell in r²SCAN, and for the small one in the other two.", "In each of those, force constants were calculated for the guest and its first neighbours, and for any far-moved or spin-bearing atoms and their neighbours, by moves of ±0.02 Å, with symmetry used for equivalent atoms. In r²SCAN's small supercell that was done for the nearest 17 atoms, out to about the second neighbours, and every method takes the outer ones' part from there. HSE06 and PBEsol take the change from the small supercell to the large one from r²SCAN. Further out, to about 11 Å, the change in the force constants comes from the defect's strain and the pure crystal's third-order constants.", "Each phonon's rate of scattering is the T-matrix's, which holds to all orders for one defect in an endless crystal (after Mingo and others, 2010). It's averaged over the defect's orientations, multiplied by the concentration, and added to the phonon's other rates. A rate that is given for a frequency is a weighted mean over the phonons within about 12% of it, each scaled to it as the fourth power (or within about 20% and as the square, for the pure crystal's). So near a sharp resonance it can be far from the rate at that very frequency. Mass and bonds interfere, so their separate parts don't add up to the whole. A resonance here is a frequency at which one scattering channel's phase shift rises through an odd multiple of π/2, where that channel scatters as strongly as it can. It may be sharp or very broad, and is counted only if the shift goes on by at least 0.1π before it falls back. The shifts are found with the crystal's spectrum smoothed over about 0.2% of its highest frequency, so a resonance that needs a sharper feature of that spectrum, such as a flat band's edge, isn't counted. In 200 tests on coarser grids of frequencies and wavevectors, 96% gave the same result within 3%. In the others the lowest resonance moved by up to 60%, or was found on only one grid.", "The pure crystal was relaxed in each method, at 0 K and with no thermal expansion. HSE06's was relaxed in r²SCAN with the hybrid's change in the forces and stress added, as found in a supercell of 64 atoms.", "Its harmonic force constants come from moving each atom by ±0.02 Å, in r²SCAN in a supercell of 216 atoms. HSE06's and PBEsol's are those, plus the method's own difference from r²SCAN in 64 atoms. Each supercell has one k-point, away from Γ, and a cutoff of 420 eV. The host's Ga has its d shell in the PAW core. The dipoles' long-range part has VASP's Born charges in PBEsol, and the electronic permittivity in r²SCAN from our DFT code. It's multiplied by 1.02 in HSE06 and 0.89 in PBEsol, as fitted to their distant force constants.", "Its third- and fourth-order constants were fitted to the forces in small, randomly shaken supercells, in r²SCAN and in PBEsol. HSE06 has no fit of its own. It takes r²SCAN's, with the third order multiplied by 1.01, the ratio of the two methods' cubic forces in one shaken supercell.", "The conductivity is the lattice's alone, with three-phonon, four-phonon and natural isotope scattering, and is a mean over directions unless one is named. Relaxation times were summed over a mesh of 29,791 wavevectors, except in the three lowest branches, which our own script summed over 6,000 distinct ones that crowd towards Γ. There the three- and four-phonon rates are interpolated, with the three-phonon ones near Γ calculated on meshes two and four times as fine. For longer waves than were calculated, both are taken to fall as the square of the frequency. What the full solution of the Boltzmann equation adds to the relaxation times' result was taken from a mesh of 9,261 wavevectors, and the tunnelling between branches was added."], "known_error": "This method missed our pass mark against measurements at 300 K. For 11 impurities that give few free carriers, r²SCAN's added thermal resistivity is typically off by a factor of 1.6, either way, where the mark was 1.5. The worst three are off by 2.5 to 3, and the conductivity itself typically by 22%. Of 21 pairs of their samples that differ clearly, 15 are in the right order. A twelfth impurity gave no result. It's much worse for dopants that give free carriers. For five in Si, 3C-SiC and GaN, the measured added resistivity is typically four times r²SCAN's, and can be far more, probably because the carriers' own scattering is left out. So these values aren't those of a crystal with that many free carriers. The change in the force constants is cut off beyond the nearest atoms, in every method alike. Against r²SCAN's own forces for a frozen sound wave, on ten dopants, that put the bonds' part of the scattering off by about 10% in the middle of the acoustic band, and by a typical factor of 1.5 (2.7 at worst) at the lowest frequencies tested, either way. Against published calculations of 12 defects, r²SCAN's added resistivity is within 40% for nine. For three shallow dopants it's about two to four times smaller than theirs, which we haven't explained."}, "results": {"r²SCAN": {"mean_conductivity_at_300_K_without_free_carriers_W_per_m_K": {"pure": 103, "1e17 per cm³": 103, "1e18 per cm³": 101, "1e19 per cm³": 88.4, "1e20 per cm³": 49.7, "1e21 per cm³": 20.2}, "defects_per_cm3_that_lower_it_by": {"a tenth": 6.7e+18, "half": 9.1e+19}, "with_1e20_defects_per_cm3": {"fall_at_300_K_percent": 52, "added_thermal_resistivity_at_300_K_m_K_per_kW": 10, "conductivity_at_300_K_with_part_of_the_scattering_W_per_m_K": {"the change of mass alone": 91.5, "the change of the bonds alone": 50.0}, "other_conductivities_W_per_m_K": {"at 200 K": {"pure": 173, "with_defects": 70.4}, "at 400 K": {"pure": 71.1, "with_defects": 39.2}, "at 600 K": {"pure": 42.1, "with_defects": 27.6}, "with boundaries that limit free paths to 20 nm, at 300 K": {"pure": 8.03, "with_defects": 6.73}, "with boundaries that limit free paths to 100 nm, at 300 K": {"pure": 22.3, "with_defects": 15.2}, "with boundaries that limit free paths to 1000 nm, at 300 K": {"pure": 58.9, "with_defects": 30.3}}, "below_which_half_of_the_heat_is_carried_by_relaxation_times_at_300_K": {"frequency_THz": {"pure": 2.1}, "free_path_nm": {"pure": 770}}, "mean_scattering_rates_of_phonons_at_300_K_per_ns": {"0.5 THz": {"by_the_defects": 0.021, "by_their_mass_alone": 0.00089, "by_their_bonds_alone": 0.02, "in_the_pure_crystal": 0.77}, "1 THz": {"by_the_defects": 0.37, "by_their_mass_alone": 0.016, "by_their_bonds_alone": 0.36, "in_the_pure_crystal": 5.0}, "1.5 THz": {"by_the_defects": 2.4, "by_their_mass_alone": 0.093, "by_their_bonds_alone": 2.3, "in_the_pure_crystal": 3.6}, "2 THz": {"by_the_defects": 10, "by_their_mass_alone": 0.39, "by_their_bonds_alone": 9.9, "in_the_pure_crystal": 3.9}, "3 THz": {"by_the_defects": 42, "by_their_mass_alone": 5.3, "by_their_bonds_alone": 47, "in_the_pure_crystal": 28}, "4 THz": {"by_the_defects": 36, "by_their_mass_alone": 15, "by_their_bonds_alone": 34, "in_the_pure_crystal": 160}}}, "lowest_resonance": "none up to 4.2 THz, below which over 90% of the pure crystal's heat is carried", "the_guest's_neighbours": [{"to": "4 P", "distance_Å": 2.39, "stretching_constant_eV_per_Å2": 8.2}], "Ga's_neighbours_in_the_pure_crystal": [{"to": "4 P", "distance_Å": 2.37, "stretching_constant_eV_per_Å2": 6.4}], "principal_stiffnesses_against_moving_that_atom_alone_eV_per_Å2": {"Ti": [13.7, 13.7, 13.7], "Ga in the pure crystal": [10.9, 10.9, 10.9]}}, "HSE06": {"mean_conductivity_at_300_K_without_free_carriers_W_per_m_K": {"pure": 113, "1e17 per cm³": 113, "1e18 per cm³": 111, "1e19 per cm³": 95.8, "1e20 per cm³": 52.5, "1e21 per cm³": 21.1}, "defects_per_cm3_that_lower_it_by": {"a tenth": 5.9e+18, "half": 8.1e+19}, "with_1e20_defects_per_cm3": {"fall_at_300_K_percent": 54, "added_thermal_resistivity_at_300_K_m_K_per_kW": 10, "conductivity_at_300_K_with_part_of_the_scattering_W_per_m_K": {"the change of mass alone": 99.7, "the change of the bonds alone": 52.7}, "other_conductivities_W_per_m_K": {"at 200 K": {"pure": 189, "with_defects": 74.1}, "at 400 K": {"pure": 78.3, "with_defects": 41.5}, "at 600 K": {"pure": 46.7, "with_defects": 29.6}, "with boundaries that limit free paths to 20 nm, at 300 K": {"pure": 8.41, "with_defects": 7.0}, "with boundaries that limit free paths to 100 nm, at 300 K": {"pure": 23.6, "with_defects": 15.8}, "with boundaries that limit free paths to 1000 nm, at 300 K": {"pure": 63.2, "with_defects": 31.5}}, "below_which_half_of_the_heat_is_carried_by_relaxation_times_at_300_K": {"frequency_THz": {"pure": 2.1}, "free_path_nm": {"pure": 840}}, "mean_scattering_rates_of_phonons_at_300_K_per_ns": {"0.5 THz": {"by_the_defects": 0.021, "by_their_mass_alone": 0.00087, "by_their_bonds_alone": 0.02, "in_the_pure_crystal": 0.75}, "1 THz": {"by_the_defects": 0.38, "by_their_mass_alone": 0.015, "by_their_bonds_alone": 0.36, "in_the_pure_crystal": 4.4}, "1.5 THz": {"by_the_defects": 2.4, "by_their_mass_alone": 0.09, "by_their_bonds_alone": 2.3, "in_the_pure_crystal": 3.4}, "2 THz": {"by_the_defects": 9.9, "by_their_mass_alone": 0.37, "by_their_bonds_alone": 9.8, "in_the_pure_crystal": 3.5}, "3 THz": {"by_the_defects": 42, "by_their_mass_alone": 5.1, "by_their_bonds_alone": 50, "in_the_pure_crystal": 24}, "4 THz": {"by_the_defects": 36, "by_their_mass_alone": 15, "by_their_bonds_alone": 34, "in_the_pure_crystal": 120}}}, "lowest_resonance": "none up to 4.2 THz, below which over 90% of the pure crystal's heat is carried", "the_guest's_neighbours": [{"to": "4 P", "distance_Å": 2.39, "stretching_constant_eV_per_Å2": 8.2}], "Ga's_neighbours_in_the_pure_crystal": [{"to": "4 P", "distance_Å": 2.37, "stretching_constant_eV_per_Å2": 6.7}], "principal_stiffnesses_against_moving_that_atom_alone_eV_per_Å2": {"Ti": [13.7, 13.7, 13.7], "Ga in the pure crystal": [11.3, 11.3, 11.3]}}, "PBEsol": {"mean_conductivity_at_300_K_without_free_carriers_W_per_m_K": {"pure": 98.3, "1e17 per cm³": 98.0, "1e18 per cm³": 95.7, "1e19 per cm³": 79.7, "1e20 per cm³": 42.8, "1e21 per cm³": 18.2}, "defects_per_cm3_that_lower_it_by": {"a tenth": 4.4e+18, "half": 6.7e+19}, "with_1e20_defects_per_cm3": {"fall_at_300_K_percent": 56, "added_thermal_resistivity_at_300_K_m_K_per_kW": 13, "conductivity_at_300_K_with_part_of_the_scattering_W_per_m_K": {"the change of mass alone": 86.5, "the change of the bonds alone": 42.9}, "other_conductivities_W_per_m_K": {"at 200 K": {"pure": 168, "with_defects": 61.0}, "at 400 K": {"pure": 66.4, "with_defects": 33.6}, "at 600 K": {"pure": 38.3, "with_defects": 23.7}, "with boundaries that limit free paths to 20 nm, at 300 K": {"pure": 8.13, "with_defects": 6.46}, "with boundaries that limit free paths to 100 nm, at 300 K": {"pure": 22.0, "with_defects": 13.6}, "with boundaries that limit free paths to 1000 nm, at 300 K": {"pure": 56.3, "with_defects": 25.4}}, "below_which_half_of_the_heat_is_carried_by_relaxation_times_at_300_K": {"frequency_THz": {"pure": 2.0}, "free_path_nm": {"pure": 760}}, "mean_scattering_rates_of_phonons_at_300_K_per_ns": {"0.5 THz": {"by_the_defects": 0.035, "by_their_mass_alone": 0.0011, "by_their_bonds_alone": 0.034, "in_the_pure_crystal": 0.88}, "1 THz": {"by_the_defects": 0.68, "by_their_mass_alone": 0.019, "by_their_bonds_alone": 0.66, "in_the_pure_crystal": 3.4}, "1.5 THz": {"by_the_defects": 4.8, "by_their_mass_alone": 0.12, "by_their_bonds_alone": 4.7, "in_the_pure_crystal": 3.5}, "2 THz": {"by_the_defects": 23, "by_their_mass_alone": 0.58, "by_their_bonds_alone": 24, "in_the_pure_crystal": 5.6}, "3 THz": {"by_the_defects": 54, "by_their_mass_alone": 9.2, "by_their_bonds_alone": 54, "in_the_pure_crystal": 32}, "4 THz": {"by_the_defects": 36, "by_their_mass_alone": 20, "by_their_bonds_alone": 39, "in_the_pure_crystal": 110}}}, "lowest_resonance": "none up to 4 THz, below which over 90% of the pure crystal's heat is carried", "the_guest's_neighbours": [{"to": "4 P", "distance_Å": 2.38, "stretching_constant_eV_per_Å2": 8.1}], "Ga's_neighbours_in_the_pure_crystal": [{"to": "4 P", "distance_Å": 2.37, "stretching_constant_eV_per_Å2": 6.5}], "principal_stiffnesses_against_moving_that_atom_alone_eV_per_Å2": {"Ti": [13.2, 13.2, 13.2], "Ga in the pure crystal": [10.6, 10.6, 10.6]}}}, "agreement": "At 300 K, 1e20 of these defects per cm³ lower the mean conductivity by 52% in r²SCAN, 54% in HSE06 and 56% in PBEsol. So the methods roughly agree on the added resistivity, whose largest value is 1.29 times the smallest. Beside that of the Ga that it replaces, the guest's mean stiffness is 25% higher in r²SCAN, 21% higher in HSE06 and 24% higher in PBEsol. In every method the change of the bonds alone scatters more than that of mass. None of them has a resonance in the range that was searched.", "structure": {"host": {"cell_in_Å": {"r²SCAN": {"a": 5.467}, "HSE06": {"a": 5.463}, "PBEsol": {"a": 5.474}}, "sites_in_r²SCAN": [["Ga", "4a", 0.0, 0.0, 0.0], ["P", "4c", 0.25, 0.25, 0.25]], "starting_structure": "a measured one from the Crystallography Open Database"}, "the_guest's_place_in_r²SCAN_as_fractions_of_the_cell": [0.0, 0.0, 0.0], "nearby_atoms_in_r²SCAN_in_Å_from_the_guest_with_x_along_a_and_y_in_the_plane_of_a_and_b": [["Ti", 0.0, 0.0, 0.0], ["P", 1.38, 1.38, 1.38], ["P", -1.38, -1.38, 1.38], ["P", -1.38, 1.38, -1.38], ["P", 1.38, -1.38, -1.38], ["Ga", 2.76, 2.76, -0.02], ["Ga", -2.76, -2.76, -0.02], ["Ga", -2.76, -0.02, -2.76], ["Ga", 0.02, 2.76, -2.76], ["Ga", 2.76, -0.02, 2.76], ["Ga", 0.02, -2.76, 2.76], ["Ga", 2.76, -2.76, 0.02], ["Ga", -0.02, -2.76, -2.76], ["Ga", 2.76, 0.02, -2.76], ["Ga", -2.76, 2.76, 0.02], ["Ga", -2.76, 0.02, 2.76], ["Ga", -0.02, 2.76, 2.76]]}, "notes": {"on all the methods": ["These values are for this defect alone, spread at random, with no clusters or precipitates. The higher concentrations may be far more than the crystal can dissolve.", "A charged defect comes with free carriers or with other defects that balance its charge, and their own scattering is left out, as is any heat that carriers conduct. For a shallow dopant, the free carriers can scatter more than the dopant does.", "The charge's pull on the ions is included only within the supercell. In 16 tests in r²SCAN, carrying it on to 11 Å by Coulomb's law typically raised the added resistivity by about 10% (from −4 to +21%), so it's probably a little low here, unless other charges screen that pull. The rates at the lowest frequencies typically rose by half, and at most nearly threefold, while some others fell. In 56 more tests it moved the lowest resonance by over 10% in about a tenth, and at most by a factor of two.", "Spin–orbit coupling is left out.", "In r²SCAN, the added resistivity at 1e20 per cm³ changes by under 0.1% without the finest mesh of wavevectors, by relaxation times, and by 9.2% if the second neighbours' own force constants come from the strain alone.", "In the small supercell, one k-point leaves a force of up to 0.11 eV/Å in r²SCAN on the structure that was relaxed with several. So the defect feels its periodic images strongly there, and the other methods' differences from r²SCAN are less sure.", "The pure crystal's own force constants and scattering rates were calculated once beforehand, in 113 core-hours, which the runs below leave out.", "VASP prints its BRMIX warning once in a charged cell's first, rough run, since that starts from neutral atoms' density. That one is harmless."], "on r²SCAN": ["Left free, it lost some of the symmetry of r²SCAN's structure in the small supercell, but gained under 1 meV by that. The single k-point lacks that symmetry too and is the likely cause, so it was relaxed again with the symmetry held, and that is the structure used."]}, "run_times": ["r²SCAN relaxation in VASP, 3 runs (64 to 216 atoms): 255 to 964 s each on 32 vCPUs (AMD EPYC).", "r²SCAN relaxation in VASP (64 atoms): 74 s on 16 vCPUs (Intel Xeon).", "r²SCAN force constants in VASP (64 atoms): 590 s on 16 vCPUs (Intel Xeon).", "the change in the force constants, and the supercell's stability, 4 runs: 1 to 3 s each on 4 vCPUs (AMD EPYC, Intel Xeon).", "r²SCAN force constants in VASP, 2 runs (216 atoms): 1,335 to 1,900 s each on 32 vCPUs (AMD EPYC).", "the T-matrix, and the Boltzmann equation in phono3py, 3 runs: 280 to 399 s each on 16 vCPUs (AMD EPYC, Intel Xeon).", "the scattering's phase shifts, for any resonances, 3 runs: 94 to 101 s each on 16 vCPUs (Intel Xeon).", "HSE06 relaxation in VASP (64 atoms): 320 s on 16 vCPUs (AMD EPYC).", "HSE06 force constants in VASP (64 atoms): 1,256 s on 16 vCPUs (AMD EPYC).", "PBEsol relaxation in VASP (64 atoms): 63 s on 16 vCPUs (AMD EPYC).", "PBEsol force constants in VASP (64 atoms): 188 s on 16 vCPUs (AMD EPYC)."]}